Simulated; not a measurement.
{"step": "Ir(CH2CHCHCH2)(Cp)* → Ir(CH2CHCHCH2)* + (Cp)*", "covered_by": "CO*, 9 in the cell, or 5.6 a nm²", "abbreviations": {"Cp": "cyclopentadienyl, C5H5"}, "face": "Ir(111)", "about": "Part of a network of reactions for the thermal atomic layer deposition of Ir on itself. The slab was cut from the crystal at rev-vdW-DF2's lattice (a = 3.859 Å), and is 11.1 Å thick, with its lowest 67% of atoms held. In rev-vdW-DF2's tests of this slab with Cl, CO and an adatom, a finer k-mesh than the energies' moved an energy of adsorption by up to 0.02 eV (1.0%), a wider cell (where the site was the same) by 0.05 eV (2.3%), and more held layers by 0.06 eV (2.9%), where the percentages are of those energies' mean size.", "method": "Plane-wave PAW DFT in our DFT code. rev-vdW-DF2 made the structures and vibrations, from starts that learned potentials proposed, and r²SCAN+rVV10, optB88-vdW and RPBE are single points on those structures. optB88-vdW is close kin to rev-vdW-DF2, so their agreement shows little. RPBE has no dispersion, so it binds large fragments too weakly, to the slab and to each other. A star marks what is adsorbed. Energies are electronic, with no zero-point energy unless they say so. PET-MAD ran with D3 dispersion. The slab is Ir150, with its lowest 100 atoms held, in a cell of 1.61 nm² by 32.5 Å, with a dipole correction. Its k-mesh is 2×2 shifted for structures and 3×3 shifted for energies, which are extrapolated from a Gaussian smearing of 0.2 eV. Each energy had a search for lower electronic states. rev-vdW-DF2's also tested for a magnet, and the other methods have spin only where it found one. In a bond or a structure the slab's atoms are marked (s) and the layer's (l), and z is from the slab's highest atom under the layer alone. Atoms count as bonded within 1.22 times the sum of their covalent radii plus 0.1 Å, and hollows of different stacking aren't told apart. Wavenumbers are with the slab held still, so by the reduced mass the stretch of a bond to one of its atoms is too low, by up to about half where that atom is much the lighter. The layer is held still too, so the stretch of a heavy atom's bond to one of its light atoms can be several times too low. The layer's copies are spectators, and whatever the equation names is added to them. Every structure has that same count, which stay whole on the slab but are arranged anew, and its energy is taken against the layer alone, as its own search arranged it, which needn't be the lowest way. What is added can squeeze the spectators into the rest of a small cell, which can cost more than on a wide face at this coverage. Only a metal atom that is added, bare or in a complex, may bond to spectators, and not if one of its ligands is their like. Any other bond to one counts as another species, and so as another step. Whether such a layer would form, or last at a process's temperature, isn't tested here. Each reactant and product is at its lowest found, in a cell of its own with the whole layer. But Ir(CH2CHCHCH2)(Cp)* was sought by landing the free molecule, so a lower form may lie behind a barrier. A path may pass through such a form, and the values still count from the given one.", "the_layer_alone_in_rev-vdW-DF2": {"copies_by_their_bonds": {"C to 1 Ir": 9}}, "search": "The learned potential PET-MAD began 32 scans, tried tops in 80 further arrangements of the spectators, and refined the lowest. DFT tried 3 of its lowest paths, and a lower one may exist. Moves between sites, of the spectators too, are taken to be faster than the step.", "known_errors": ["Against 15 barriers of small molecules on Ru, Rh, Ir and NiAl, derived from measurements (three are those of functionals that match molecular beams, one of them RPBE), the mean absolute error was 0.41 eV (46% of the mean size) in rev-vdW-DF2, 0.50 (55%) in r²SCAN+rVV10, 0.35 (39%) in optB88-vdW and 0.16 (18%) in RPBE. On average rev-vdW-DF2 put the 7 from the gas 0.56 eV (77%) too low, the 5 splittings on the surface 0.29 eV (31%) too low and the 3 recombinations 0.28 eV (22%) too high. In rev-vdW-DF2, 29 differences between them of over 0.2 eV (0.87 on average) were 58% off, and 86% had the right sign. So rev-vdW-DF2 missed our pass mark (0.2 eV and 25%, with differences under 50% off and 85% right in sign). RPBE met it. Trends between faces are barely tested. No measured case had a halogen, a precursor or a large ligand, or was on Mo or a silicide.", "In all 26 whole reactions that were checked against tabulated enthalpies (of metal halides, carbonyls and RuO₄), all four methods put the way from the gaseous precursor to the film too far uphill, by a mean 1.6 to 1.9 eV a molecule (47% to 57% of the mean size). Their spread doesn't show this error, and how it's shared among the steps is unknown.", "That check is of clean faces. Among spectators only two values were checked, water's binding among O on Ru and CO's barrier to burning among O on Rh (with 0.44 of a layer, against the measured 0.5), and the mean absolute error was 0.18 eV (20% of the mean size) in rev-vdW-DF2, 0.33 (37%) in r²SCAN+rVV10, 0.18 (21%) in optB88-vdW and 0.27 (30%) in RPBE. These are too few for a pass.", "A lower arrangement may exist. A fragment that is no step's reactant has seldom had such a start.", "Of 161 random states and tops on covered faces, a search twice as long from another seed found one lower by over 0.1 eV for 29 (18%), by 1.12 eV at most, and only a higher one for 25. It found one for 1 of the 2 that had none.", "In 14 random cases with no spin in the narrower cells, VASP's r²SCAN+rVV10 gave the saddles' heights over their two ends within 0.008 eV of this program's on average (1.0% of their mean size), and 0.04 eV at worst."], "outcome": "The top is a saddle that was converged on DFT's forces, with a negative curvature along its mode. DFT relaxations from its two sides gave the structures before and after it. Those could stop at 0.05 eV/Å, so either may be a shelf and no true minimum. The saddle's mode hardly changes the reacting Ir–C distance, so it's mainly another motion, such as a turn, a slide or an approach to the slab.", "top_above_the_reactants_eV": {"covered": {"rev-vdW-DF2": 0.92, "r²SCAN+rVV10": 0.77, "optB88-vdW": 1.1, "RPBE": 1.77, "range": "1.00 eV, 88% of their mean size (0.33 eV without RPBE)"}, "clean": {"rev-vdW-DF2": 0.68, "r²SCAN+rVV10": 0.62, "optB88-vdW": 0.8, "RPBE": 1.21}}, "top_above_the_free_molecule_eV": {"covered": {"rev-vdW-DF2": -0.11, "r²SCAN+rVV10": -0.53, "optB88-vdW": -0.09, "RPBE": 2.38, "range": "2.91 eV, 374% of their mean size (0.44 eV without RPBE)", "signs": "differ, but only by RPBE's"}, "clean": {"rev-vdW-DF2": -0.33, "r²SCAN+rVV10": -0.71, "optB88-vdW": -0.26, "RPBE": 1.54}}, "rise_of_the_top_from_the_clean_face_eV": {"rev-vdW-DF2": 0.23, "r²SCAN+rVV10": 0.18, "optB88-vdW": 0.17, "RPBE": 0.84, "range": "0.67 eV, 189% of their mean size (0.06 eV without RPBE)", "signs": "agree"}, "rates": {"about": "By transition-state theory, at kT/h over the highest in free energy of the top and the two sides, with no tunnelling, diffusion or count of equivalent paths. Where two fragments meet, a constant is per site, and is to be multiplied by both coverages. The adsorbate's atoms vibrate harmonically on a rigid slab, with imaginary modes and those under 50 cm⁻¹ raised to that, which understates the entropy of what is loosely bound. They leave out the layer's own vibrations and the entropy of its arrangements. The products apart have no energy here, so no rise to them is counted.", "°C": [200, 300, 400], "forward": {"rev-vdW-DF2_zero_point_change_to_the_top_eV": -0.1, "rev-vdW-DF2_prefactor_over_the_top_at_300_°C_per_s": "2.8e+11", "log10_rate_constant_per_s": {"rev-vdW-DF2": [2.7, 4.2, 5.3], "r²SCAN+rVV10": [4.3, 5.5, 6.4], "optB88-vdW": [0.7, 2.6, 3.9], "RPBE": [-6.4, -3.3, -1.1], "range": [10.7, 8.8, 7.5], "range_without_RPBE": [3.6, 2.9, 2.5]}}, "from_the_gas": {"about": "Of an ideal gas that is trapped at every collision, and then either leaves or takes this step, on 15 sites a nm². It assumes a free way to where the path begins, which may be a ready hole in the layer, so the real chance may be orders of magnitude lower.", "collisions_per_site_and_s_at_10_Pa": [4600.0, 4200.0, 3800.0], "log10_chance_per_collision_if_the_way_in_is_free": {"rev-vdW-DF2": [-4.9, -5.1, -5.2], "r²SCAN+rVV10": [-0.6, -1.4, -2.1], "optB88-vdW": [-5.1, -5.3, -5.3], "RPBE": [-31.4, -27.0, -23.8], "range": [30.8, 25.6, 21.7], "range_without_RPBE": [4.5, 3.9, 3.2]}}}, "in_rev-vdW-DF2": {"apart": {"Ir(CH2CHCHCH2)(Cp)*": "C to 1 Ir"}, "along_the_path": {"before": {"eV_against_the_top_on_the_structures_mesh": -0.08, "parting_Ir1–C12_Å": 2.17, "bonded": "C to 1 Ir (×5)"}, "top": {"eV_against_the_top_on_the_structures_mesh": 0.0, "parting_Ir1–C12_Å": 2.19, "bonded": "C to 1 Ir (×5)"}, "after": {"eV_against_the_top_on_the_structures_mesh": -2.33, "parting_Ir1–C12_Å": 3.57, "bonded": "Ir to 3 Ir; C to 1 Ir (×5); Ir to a spectator's C"}}, "at_the_top": {"bonds_to_the_slab_Å": {"C12–Ir(s)": [2.1], "C14–Ir(s)": [2.22], "C16–Ir(s)": [2.2], "C18–Ir(s)": [2.2], "C20–Ir(s)": [2.1]}, "own_bonds_Å": {"Ir1–C2": 2.13, "Ir1–C5": 2.1, "C2–C5": 1.43, "Ir1–C7": 2.11, "C5–C7": 1.45, "Ir1–C9": 2.16, "C7–C9": 1.42, "Ir1–C12": 2.19, "Ir1–H13": 1.86, "C12–H13": 1.18, "C12–C14": 1.45, "C14–C16": 1.48, "C16–C18": 1.44, "Ir1–C20": 2.37, "C12–C20": 1.51, "C18–C20": 1.5, "Ir1–H21": 1.94, "C20–H21": 1.16}, "bader_charge_e": 0.33, "bader_charges_e": {"Ir1": 0.44, "C2": -0.08, "C5": -0.06, "C7": -0.07, "C9": -0.08, "C12": -0.23, "C14": -0.07, "C16": -0.07, "C18": -0.07, "C20": -0.15}, "work_function_eV": {"the_layer_alone": 6.1, "with_it": 4.76}, "wavenumbers_cm-1": "40i 38 70 79 94 121 166 197 252 303 343 385 392 406 461 471 497 571 611 626 649 725 743 752 792 804 827 842 904 908 916 919 932 958 975 980 982 1033 1041 1060 1124 1166 1201 1247 1269 1296 1349 1365 1371 1402 1463 1469 2213 2374 3044 3049 3071 3083 3086 3092 3100 3126 3134", "to_the_nearest_spectators_Å": ["H3–O(l) 2.26", "H19–C(l) 2.62", "H21–C(l) 2.67"], "structure_Å": "Ir1 0.00 0.00 3.38; C2 0.78 1.67 4.46; H3 1.87 1.67 4.38; H4 0.31 2.63 4.27; C5 0.10 0.77 5.33; H6 -0.83 1.03 5.85; C7 0.53 -0.61 5.33; H8 -0.09 -1.36 5.82; C9 1.59 -0.98 4.45; H10 2.48 -0.36 4.34; H11 1.75 -2.04 4.26; C12 -1.59 0.27 1.89; H13 -0.82 1.12 2.14; C14 -3.01 0.50 1.97; H15 -3.46 1.38 2.43; C16 -3.66 -0.84 2.01; H17 -4.64 -0.98 2.48; C18 -2.64 -1.85 1.96; H19 -2.73 -2.84 2.40; C20 -1.29 -1.21 1.80; H21 -0.46 -1.65 2.48; Ir(s) -2.17 0.81 -0.06; Ir(s) -3.52 -1.61 -0.04; Ir(s) -0.77 -1.58 -0.20; O(l) 3.53 1.24 2.92; C(l) -5.09 -3.83 1.80; C(l) 0.59 -4.03 1.84"}}, "notes": ["On the clean face, the saddle's mode hardly changes the reacting Ir–C distance, so it's mainly another motion, such as a turn, a slide or an approach to the slab.", "In RPBE the reactant lies above the free molecule at this structure, so barriers and rates from that state mean little there."], "doubts": ["The barrier to getting through the layer from the gas has no estimate here, and may be what limits this step."], "run_times": ["a search for a fragment's layers with the learned potential PET-MAD (212 atoms): 5,103 s on 16 vCPUs (AMD EPYC).", "anneals by molecular dynamics, and relaxations with a learned potential, and not DFT (168 atoms): 141 s on one shared H100.", "relaxations with a learned potential, and not DFT (168 atoms): 1 s on one shared H100.", "rev-vdW-DF2 relaxation of a slab in our DFT code, 4 runs (168 atoms): 200 to 463 s each on 16 vCPUs (AMD EPYC, Intel Xeon).", "a run of our DFT code that needed more memory, 3 runs (168 to 189 atoms): 357 to 654 s each on 16 vCPUs (Intel Xeon).", "rev-vdW-DF2 single point on a slab in our DFT code, with a search for lower electronic states, 3 runs (168 to 189 atoms): 722 to 909 s each on 32 vCPUs (AMD EPYC, Intel Xeon).", "a search for a fragment's poses with the learned potential PET-MAD (171 atoms): 1,483 s on 16 vCPUs (Intel Xeon).", "a search for a step's saddles with the learned potential PET-MAD, 2 runs (171 to 189 atoms): 4,284 to 5,017 s each on 16 vCPUs (AMD EPYC).", "a search for a fragment's poses among spectators with the learned potential PET-MAD (189 atoms): 693 s on 16 vCPUs (Intel Xeon).", "rev-vdW-DF2 search for a saddle and its ends in our DFT code, with the learned potential PET-MAD choosing the steps (189 atoms): 13,819 s on 16 vCPUs (Intel Xeon).", "r²SCAN+rVV10 single point on a slab in our DFT code, with a search for lower electronic states, 2 runs (168 to 189 atoms): 895 to 1,577 s each on 16 vCPUs (AMD EPYC, Intel Xeon).", "optB88-vdW single point on a slab in our DFT code, with a search for lower electronic states, 2 runs (168 to 189 atoms): 353 to 552 s each on 16 vCPUs (Intel Xeon).", "RPBE single point on a slab in our DFT code, with a search for lower electronic states, 2 runs (168 to 189 atoms): 244 to 316 s each on 16 vCPUs (AMD EPYC, Intel Xeon).", "rev-vdW-DF2 single point on a slab in our DFT code, with a search for lower electronic states (168 atoms): 229 s on 16 vCPUs (Intel Xeon).", "rev-vdW-DF2 force constants of an adsorbate by finite differences in our DFT code, 4 runs (189 atoms): 2,897 to 7,793 s each on 16 vCPUs (Intel Xeon)."]}